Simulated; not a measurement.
{"formula": "InCr5S8", "space_group": "C2/m", "property": "electronic permittivity and Born charges", "method": {"name": "HSE06 perturbation theory, with the ions held, on the structure from r²SCAN, in its magnetic order", "program": "dft", "known_error": "In our tests of HSE06 on 15 magnetic insulators, beside four in which it gave no value or didn't finish, the electronic permittivity was typically 6% from the measured one, and no crystal's mean error was much over 10%, except in two compounds of Eu, whose values were 20 and 51% too high."}, "notes": ["The indices and the reflectance, at normal incidence, hold well below the gap and above the vibrations, and the polarisability is by Clausius and Mossotti's relation. A single permittivity is a mean over directions, and the single index and the reflectance follow from the mean electronic permittivity. The principal indices are listed lowest first, and the birefringence is their spread.", "Tensors have x along a and y in the plane of a and b, and a Born tensor is that of the atom at its site's listed position, with a row for each direction of the field. An element's sites are numbered in the structure's order.", "The remaining notes are on the crystal's structure and ground state.", "r²SCAN can choose the wrong magnetic order, or give one to a crystal that really has none."], "caution": "Some of these results are doubtful; see the notes after them.", "values": {"electronic_permittivity": 9.21, "refractive_index": 3.03, "principal_refractive_indices": [2.888, 3.044, 3.164], "birefringence": 0.275, "reflectance_below_the_gap": 0.254, "electronic_polarisability_Å3_per_formula_unit": 45.1, "electronic_permittivity_tensor": [[8.66, 0, 0.44], [0, 10.0, 0], [0.44, 0, 8.95]], "born_charges_e": [{"site": "In", "mean": 2.62, "tensor": [[2.65, 0, 0.03], [0, 2.17, 0], [0.15, 0, 3.06]]}, {"site": "Cr1", "mean": 2.2, "tensor": [[2.93, 0, 0.19], [0, 2.59, 0], [-0.14, 0, 1.07]]}, {"site": "Cr2", "mean": 2.43, "tensor": [[2.74, 0, 0], [0, 3.04, 0], [0.16, 0, 1.53]]}, {"site": "Cr3", "mean": 2.5, "tensor": [[1.38, 0, 0.4], [0, 2.76, 0], [0.43, 0, 3.37]]}, {"site": "S1", "mean": -1.74, "tensor": [[-2.33, 0, -0.49], [0, -1.15, 0], [-0.48, 0, -1.74]]}, {"site": "S2", "mean": -2.16, "tensor": [[-1.47, 0, 0.36], [0, -2.91, 0], [0.44, 0, -2.11]]}, {"site": "S3", "mean": -1.66, "tensor": [[-1.56, 0, -0.22], [0, -1.88, 0], [-0.23, 0, -1.53]]}, {"site": "S4", "mean": -1.79, "tensor": [[-1.55, 0, -0.16], [0, -2.24, 0], [-0.33, 0, -1.58]]}]}, "structure": {"cell": {"a": 17.769, "b": 3.471, "c": 8.653, "beta": 104.81}, "sites": [["In", "2a", 0, 0, 0], ["Cr", "2d", 0, 0.5, 0.5], ["Cr", "4i", 0.1569, 0, 0.4787], ["Cr", "4i", 0.205, 0, 0.8325], ["S", "4i", 0.0744, 0, 0.6553], ["S", "4i", 0.2618, 0, 0.3453], ["S", "4i", 0.3294, 0, 0.013], ["S", "4i", 0.4147, 0, 0.6758]], "relaxed_in": "r²SCAN", "starting_structure": "a guess, made by putting other elements into another crystal's structure, and relaxing or resizing it with learned potentials"}, "ground_state": {"method": "r²SCAN", "program": "dft", "energy_above_hull_meV_per_atom": 0, "magnetic_order": "antiferromagnetic"}, "notes_on_the_results": {"notes": ["Those differ slightly, which adds to the error of any difference between the runs, and can by itself fail a check.", "The field's first k-mesh was too coarse, so HSE06's response is from a finer one.", "Where the gap without exact exchange is narrow or closed, as it is here, HSE06's electronic permittivity can be far off.", "The structure's stability wasn't tested in HSE06. In r²SCAN a vibration at Γ is imaginary, at 33i cm⁻¹.", "The remaining notes are on the crystal's structure and ground state.", "Against the structure on which the magnetic orders were first compared, the lowest one's relaxation strains the crystal by up to 1.5% and shifts atoms by up to 0.10 Å.", "Without a U, the gap in r²SCAN of a compound with moments on an open d shell can be several times too narrow."]}, "run_times": {"this_property": ["HSE06 single point (28 atoms, 20 k-points, spin-polarised): 97 s on 16 vCPUs (Intel Xeon).", "HSE06 DFPT permittivity and Born charges with their ground state (28 atoms, 20 k-points, spin-polarised): 2.5 h on 32 vCPUs (Intel Xeon).", "PBEsol+U single point, 2 runs (28 atoms, spin-polarised): 11 s (40 k-points) and 24 s (96 k-points) on 16 vCPUs.", "PBEsol+U single point with band energies, 2 runs (28 atoms, 96 k-points, spin-polarised): 52 s (bands at 38 k-points) and 1.9 min (bands at 98 k-points) on 16 vCPUs (Intel Xeon).", "HSE06 DFPT permittivity and Born charges with their ground state (28 atoms, 90 k-points, further k-points of its own for the field's response, spin-polarised): 35 min on 32 vCPUs (AMD EPYC).", "Together these used 101 vCPU-hours."]}}